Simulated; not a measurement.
{"material": "amorphous SiO₂/largely crystalline HfO₂ with an oxide layer of 75% Ge and 25% Ta", "family": "dipole layers between amorphous silica and largely crystalline hafnia", "design": {"dopant": "Ta", "codopant": "Ge", "share": 75}, "added_cations_1e14_per_cm2": {"Ge": 5.44, "Ta": 1.81}, "method": "Learned potentials made this structure. NEP89 quenched the two films, and PET-MAD relaxed them, and then, with every mass set to 25 u, melted the middle of the stack at 5000 K, held it at 3200 K for 4.5 ps, cooled it to 1400 K in 9 ps and then to 100 K, and relaxed it. r²SCAN at 500 eV (PAW, Γ point, dipole correction) then relaxed it for up to 12 steps, towards 0.12 eV/Å. Atoms tagged 0 stayed where the potentials put them, and those tagged 2 moved as one body. The undoped stacks' and crystalline oxides' values were calculated beforehand in the DFT code, with the same PAW files. A threshold shift is the vacuum step of a blank, which is the same stack with a layer of HfO₂, less this stack's.", "check_against_measurements": "This method missed its check: for six elements, differences between mean shifts were 0.32 V off, where 0.25 was allowed and predicting no change gives 0.44. That supports a large change's direction, and not its size. The other quantities are unchecked. No measured shift was compared for Ge.", "limits": "There is no silicon channel, gate metal or fixed charge, and the layer was put at the interface by hand. The potentials have no explicit long-range electrostatics. PET-MAD's energies favour large dipoles more than r²SCAN's do, so it probably exaggerates differences between layers. The slab's free faces can set its gap. The melt's height is fixed by an assumed volume for each oxide, which the added thickness mostly repeats.", "note": "This is one small glass. Its step scatters from glass to glass by 0.6 to 1.2 V, depending on the layer, so only the mean of many is a prediction. A state's shares are as the DFT code divides it among the atoms, and another division would give other shares.", "zero_of_the_shifts": "The blank only adds HfO₂ to HfO₂, which should shift nothing, yet its vacuum step lies 0.26 ± 0.05 V from that of the stack with no layer, for an unknown cause. So the zero of these shifts is unsure by about that much, and those from the blank were mostly more negative than the measured ones. This layer's mean shift is negative from the blank and positive from the stack with no layer, so the calculation doesn't show which way it moves a threshold.", "threshold_shift_of_all_cells_V": {"mean": -0.209, "standard_error": 0.072, "cells": 126, "mean_from_the_stack_with_no_layer": 0.06}, "r2SCAN": {"vacuum_step_hafnia_less_silica_eV": -1.931, "slab_gap_eV": 4.144, "highest_filled_state_shares": {"O": 0.95, "Si": 0.05, "Hf": 0.0, "Ge": 0.0, "Ta": 0.0}, "lowest_empty_state_shares": {"O": 0.56, "Si": 0.03, "Hf": 0.12, "Ge": 0.22, "Ta": 0.07}, "threshold_shift_V": 0.372, "largest_force_left_eV_per_angstrom": 0.056, "dopants": {"Ge": {"effective_coordination_number": 4.01, "oxygen_bond_angstrom": 1.771, "share_of_its_oxygens_on_Si": 0.32, "share_of_its_oxygens_on_Hf": 0.45}, "Ta": {"effective_coordination_number": 4.33, "oxygen_bond_angstrom": 1.876, "share_of_its_oxygens_on_Si": 0.22, "share_of_its_oxygens_on_Hf": 0.56}}, "Si_O_Si_bridges": 42, "oxygens_on_one_Si": 13, "O_O_bonds": 0}, "structure_from_the_learned_potentials": {"cell_angstrom": [10.5, 10.5, 29.0], "elements": "O O Si O O O O Si Si O O Si O O O Si O O Si Si Si O O Si O O O Si O O Si Si O O O O O Si Si O O O Si Si O O Si O O Si O O O O O O O O O Si O Si Si O O O O Si Si O O Si O Hf O Hf O Hf Hf O O Hf Hf O O O O Hf O O O O O O O Hf O Hf O Hf O Hf O O Hf O O Hf O O O Hf O Hf O O O O O Hf O O O Hf O O O O Hf Hf O Hf Hf Hf O O O Hf O O O O O Hf Ge O Ge O O O Ge Ge O Ta O O O O O Ge Ta O O O O Ge O O O", "tags": "0111010001010011100100100000110011000100101011101110101000011010111101111122111211212222112221121111121221112222222211111211121212211212222112221111111111111111111111111", "positions_angstrom": [[2.293, 9.936, 7.023], [8.129, 0.383, 9.603], [7.196, 7.901, 11.419], [4.85, 6.471, 10.263], [10.026, 10.475, 7.228], [0.154, 6.006, 12.149], [7.614, 9.796, 5.919], [3.198, 8.731, 6.429], [0.568, 2.601, 8.496], [3.11, 1.169, 13.626], [9.346, 1.275, 5.131], [3.05, 10.25, 12.833], [1.461, 1.271, 8.504], [9.196, 4.045, 5.263], [5.747, 2.754, 12.033], [6.21, 5.77, 9.63], [8.531, 8.636, 12.065], [6.15, 9.936, 8.075], [1.002, 10.329, 7.922], [7.38, 2.812, 12.61], [3.392, 6.002, 7.305], [3.493, 7.612, 7.581], [7.16, 4.386, 13.103], [0.441, 7.893, 5.628], [5.853, 1.203, 6.113], [0.282, 7.858, 7.27], [1.754, 5.787, 7.371], [6.083, 5.442, 6.57], [6.523, 8.957, 10.41], [5.758, 0.908, 10.549], [0.398, 6.431, 8.08], [9.341, 2.633, 6.052], [6.133, 4.158, 9.966], [3.908, 2.662, 9.894], [2.081, 8.043, 5.356], [0.166, 2.857, 6.954], [4.703, 9.292, 5.947], [3.057, 3.943, 9.452], [6.062, 10.117, 6.458], [10.09, 9.16, 5.047], [4.367, 5.524, 12.74], [6.029, 2.026, 8.574], [3.73, 6.046, 11.326], [9.2, 10.286, 5.823], [0.924, 9.476, 9.295], [1.524, 3.738, 9.05], [0.865, 9.933, 10.84], [9.614, 5.577, 7.485], [10.245, 0.563, 11.139], [5.525, 2.509, 10.067], [9.754, 2.483, 9.393], [6.267, 6.156, 8.013], [2.562, 7.141, 11.555], [4.55, 5.86, 6.104], [2.278, 10.444, 11.436], [10.116, 6.56, 5.116], [7.469, 5.895, 5.797], [5.995, 3.833, 6.574], [8.076, 2.392, 7.032], [6.576, 10.35, 9.603], [2.162, 9.259, 13.827], [9.087, 5.544, 5.908], [9.088, 1.406, 10.375], [3.85, 4.76, 8.274], [0.499, 8.538, 11.563], [9.522, 4.839, 14.468], [7.398, 6.536, 10.487], [0.95, 7.041, 11.186], [6.465, 2.39, 7.056], [8.301, 2.39, 11.398], [0.572, 6.603, 9.664], [7.524, 7.352, 16.89], [6.183, 4.832, 20.293], [8.02, 0.46, 19.819], [4.58, 0.44, 21.943], [8.072, 1.702, 23.522], [9.554, 6.812, 19.767], [2.929, 8.432, 18.614], [2.834, 2.969, 17.985], [6.318, 2.853, 23.951], [7.346, 1.244, 16.46], [9.938, 8.447, 18.654], [9.819, 4.288, 22.42], [6.312, 8.396, 16.525], [4.58, 5.69, 21.938], [9.826, 0.411, 23.896], [1.069, 0.445, 21.939], [4.574, 6.949, 23.52], [9.893, 4.336, 20.194], [9.982, 7.855, 14.314], [9.828, 8.103, 23.949], [8.076, 8.418, 22.136], [4.577, 8.417, 22.131], [6.309, 9.846, 20.418], [1.502, 6.184, 14.597], [4.573, 1.702, 23.522], [8.036, 9.77, 18.289], [6.142, 10.284, 17.111], [7.923, 3.472, 18.738], [6.298, 3.084, 17.65], [9.694, 0.126, 14.447], [1.07, 1.703, 23.521], [2.479, 8.258, 16.66], [1.069, 3.169, 22.13], [1.072, 6.953, 23.516], [1.139, 1.855, 18.1], [4.11, 6.935, 19.216], [0.963, 5.575, 19.801], [6.329, 0.412, 23.894], [4.572, 3.164, 22.128], [2.822, 5.66, 23.882], [9.825, 9.54, 22.423], [8.068, 5.695, 21.939], [2.821, 4.283, 22.417], [8.07, 3.168, 22.132], [1.064, 5.693, 21.936], [1.305, 4.334, 18.225], [4.472, 9.811, 18.218], [2.87, 9.706, 20.285], [1.04, 0.641, 19.704], [4.954, 0.012, 15.37], [2.823, 8.1, 23.948], [2.889, 4.696, 20.294], [4.621, 0.432, 19.882], [9.679, 1.64, 19.539], [6.323, 5.66, 23.895], [9.799, 9.734, 20.304], [6.323, 8.102, 23.953], [5.61, 8.735, 14.136], [6.328, 9.535, 22.425], [8.081, 0.445, 21.941], [9.999, 3.12, 18.059], [8.099, 5.382, 19.585], [6.321, 4.287, 22.422], [3.098, 1.762, 19.617], [9.82, 2.854, 23.949], [2.823, 0.411, 23.89], [8.074, 6.95, 23.524], [2.822, 2.852, 23.947], [9.632, 2.457, 16.19], [6.286, 1.349, 18.94], [1.075, 8.42, 22.126], [9.819, 5.661, 23.892], [2.826, 9.536, 22.422], [5.402, 4.225, 13.108], [4.618, 4.192, 18.335], [4.524, 5.353, 19.814], [4.799, 3.372, 14.505], [7.538, 6.413, 15.561], [9.059, 7.877, 17.0], [8.655, 1.351, 15.247], [8.935, 9.148, 13.725], [7.696, 1.932, 13.888], [4.004, 1.803, 15.166], [7.41, 9.506, 14.456], [7.079, 3.875, 16.056], [4.218, 7.374, 14.731], [4.514, 9.633, 12.763], [2.55, 2.554, 16.0], [8.447, 4.937, 15.864], [2.465, 7.768, 14.918], [2.881, 4.802, 10.794], [1.069, 9.692, 18.382], [4.693, 1.899, 17.065], [1.292, 7.278, 18.899], [10.394, 6.202, 13.86], [9.371, 5.012, 17.364], [7.155, 6.512, 18.244], [6.3, 7.558, 12.712]]}, "structure_after_r2SCAN": {"cell_angstrom": [10.5, 10.5, 29.0], "elements": "O O Si O O O O Si Si O O Si O O O Si O O Si Si Si O O Si O O O Si O O Si Si O O O O O Si Si O O O Si Si O O Si O O Si O O O O O O O O O Si O Si Si O O O O Si Si O O Si O Hf O Hf O Hf Hf O O Hf Hf O O O O Hf O O O O O O O Hf O Hf O Hf O Hf O O Hf O O Hf O O O Hf O Hf O O O O O Hf O O O Hf O O O O Hf Hf O Hf Hf Hf O O O Hf O O O O O Hf Ge O Ge O O O Ge Ge O Ta O O O O O Ge Ta O O O O Ge O O O", "tags": "0111010001010011100100100000110011000100101011101110101000011010111101111122111211212222112221121111121221112222222211111211121212211212222112221111111111111111111111111", "positions_angstrom": [[2.293, 9.936, 7.023], [8.1, 0.395, 9.608], [7.083, 7.878, 11.45], [4.758, 6.464, 10.264], [10.026, 10.475, 7.228], [-0.025, 5.946, 12.164], [7.614, 9.796, 5.919], [3.198, 8.731, 6.429], [0.568, 2.601, 8.496], [2.863, 1.078, 13.564], [9.346, 1.275, 5.131], [2.862, 10.132, 12.814], [1.461, 1.271, 8.504], [9.196, 4.045, 5.263], [5.608, 2.725, 11.979], [6.135, 5.761, 9.636], [8.391, 8.588, 12.176], [6.15, 9.936, 8.075], [1.002, 10.329, 7.922], [7.219, 2.704, 12.604], [3.392, 6.002, 7.305], [3.493, 7.612, 7.581], [7.002, 4.243, 13.199], [0.441, 7.893, 5.628], [5.853, 1.203, 6.113], [0.282, 7.858, 7.27], [1.754, 5.787, 7.371], [6.083, 5.442, 6.57], [6.493, 8.953, 10.416], [5.723, 0.894, 10.535], [0.398, 6.431, 8.08], [9.341, 2.633, 6.052], [6.052, 4.152, 9.967], [3.852, 2.6, 9.815], [2.081, 8.043, 5.356], [0.166, 2.857, 6.954], [4.703, 9.292, 5.947], [3.041, 3.92, 9.425], [6.062, 10.117, 6.458], [10.09, 9.16, 5.047], [4.306, 5.489, 12.758], [6.029, 2.026, 8.574], [3.657, 6.002, 11.344], [9.2, 10.286, 5.823], [0.842, 9.454, 9.266], [1.507, 3.756, 9.024], [0.741, 9.853, 10.816], [9.614, 5.577, 7.485], [10.17, 0.516, 11.168], [5.461, 2.489, 10.044], [9.769, 2.471, 9.431], [6.267, 6.156, 8.013], [2.431, 7.034, 11.613], [4.55, 5.86, 6.104], [2.178, 10.312, 11.381], [10.116, 6.56, 5.116], [7.469, 5.895, 5.797], [5.995, 3.833, 6.574], [8.076, 2.392, 7.032], [6.557, 10.344, 9.603], [1.927, 9.17, 13.783], [9.087, 5.544, 5.908], [9.054, 1.408, 10.398], [3.85, 4.76, 8.274], [0.34, 8.456, 11.514], [9.265, 4.788, 14.532], [7.304, 6.516, 10.525], [0.824, 6.957, 11.209], [6.465, 2.39, 7.056], [8.241, 2.369, 11.439], [0.535, 6.529, 9.671], [7.11, 7.249, 16.881], [5.739, 4.689, 20.26], [7.586, 0.335, 19.805], [4.132, 0.289, 21.924], [7.624, 1.551, 23.503], [9.142, 6.665, 19.765], [2.521, 8.3, 18.587], [2.405, 2.819, 17.925], [5.87, 2.702, 23.932], [6.94, 1.181, 16.468], [9.543, 8.298, 18.658], [9.371, 4.136, 22.401], [5.894, 8.281, 16.515], [4.132, 5.538, 21.919], [9.378, 0.26, 23.877], [0.621, 0.294, 21.92], [4.126, 6.798, 23.5], [9.466, 4.196, 20.166], [9.837, 7.766, 14.377], [9.38, 7.951, 23.93], [7.628, 8.267, 22.117], [4.129, 8.265, 22.112], [5.876, 9.706, 20.398], [1.293, 6.035, 14.598], [4.125, 1.551, 23.503], [7.572, 9.675, 18.258], [5.745, 10.181, 17.117], [7.5, 3.331, 18.732], [5.905, 2.963, 17.612], [9.426, 0.038, 14.575], [0.622, 1.551, 23.502], [2.13, 8.161, 16.634], [0.621, 3.018, 22.11], [0.624, 6.802, 23.497], [0.71, 1.714, 18.057], [3.676, 6.795, 19.2], [0.534, 5.441, 19.78], [5.881, 0.26, 23.875], [4.124, 3.012, 22.108], [2.374, 5.509, 23.862], [9.377, 9.388, 22.404], [7.62, 5.544, 21.92], [2.373, 4.132, 22.398], [7.622, 3.017, 22.112], [0.616, 5.542, 21.917], [0.895, 4.192, 18.215], [4.065, 9.682, 18.207], [2.44, 9.56, 20.268], [0.634, 0.508, 19.673], [4.642, -0.089, 15.337], [2.375, 7.949, 23.928], [2.453, 4.558, 20.284], [4.196, 0.302, 19.867], [9.267, 1.498, 19.532], [5.875, 5.509, 23.876], [9.348, 9.581, 20.28], [5.875, 7.95, 23.934], [5.38, 8.608, 14.16], [5.88, 9.384, 22.406], [7.632, 0.293, 21.922], [9.588, 3.002, 18.08], [7.669, 5.252, 19.554], [5.873, 4.136, 22.403], [2.651, 1.608, 19.577], [9.372, 2.702, 23.93], [2.375, 0.259, 23.871], [7.626, 6.798, 23.504], [2.374, 2.7, 23.928], [9.217, 2.399, 16.198], [5.854, 1.248, 18.97], [0.627, 8.268, 22.106], [9.371, 5.51, 23.872], [2.378, 9.384, 22.403], [5.239, 4.12, 13.13], [4.167, 4.056, 18.299], [4.081, 5.202, 19.775], [4.539, 3.241, 14.463], [7.176, 6.325, 15.54], [8.639, 7.78, 17.008], [8.291, 1.233, 15.283], [8.723, 9.049, 13.855], [7.399, 1.724, 13.842], [3.693, 1.697, 15.124], [7.184, 9.361, 14.588], [6.714, 3.817, 16.063], [3.931, 7.292, 14.717], [4.333, 9.533, 12.771], [2.214, 2.448, 15.94], [8.102, 4.857, 15.864], [2.179, 7.675, 14.888], [2.886, 4.715, 10.808], [0.654, 9.561, 18.362], [4.32, 1.748, 17.051], [0.874, 7.148, 18.884], [10.183, 6.1, 13.88], [8.951, 4.918, 17.418], [6.729, 6.398, 18.227], [6.137, 7.525, 12.707]]}, "run_times": ["melt and quench of 2 cells with the learned potential PET-MAD, 64 runs (169 atoms): 2,138 to 6,758 s each on 4 vCPUs (AMD EPYC, Intel Xeon).", "r²SCAN relaxation, 127 runs (169 atoms): 109 to 902 s each on 16 vCPUs (AMD EPYC, Intel Xeon).", "HSE06 single point, 4 runs (169 atoms): 449 to 876 s each on 16 vCPUs (AMD EPYC, Intel Xeon)."]}